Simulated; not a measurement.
{"formula": "MgTiO3", "space_group": "R-3", "property": "point defect", "of": {"defect": "Ni on Mg's site"}, "method": {"name": "HSE06 supercell at one k-point, with the atoms held where r²SCAN left them after a search in PBEsol, and corrected for its size", "program": "VASP 6.6.1, with our DFT code for the band gap and the permittivities, and pydefect 0.10.1 for the correction", "known_error": "Twelve levels of V to Ni in five semiconductors, none an oxide or halide, lay 0.2 eV too near the valence band on average and up to 0.75."}, "notes": ["Charges from +4 to −2 were calculated, in a supercell of 80 atoms whose images lie 10.1 Å apart. There, at one mean-value k-point, away from Γ, VASP relaxed 31 defect structures with PBEsol, and then, with r²SCAN, the best at each charge that the defect held. A relaxation stops, often at its first step in the second functional, once it is predicted to gain under 4 meV more in the first or 8 meV in the second, and that gain is counted. One that runs out of steps may have up to 50 meV left. The size correction (after Kumagai and Oba) uses a static permittivity of 12 to 21 by axis.", "Where Ni has a partly filled d or f shell, its levels are less sure, since its structures and spins are r²SCAN's, and a hybrid too can misplace such a shell.", "An electron that might trap itself beside it wasn't sought. Only the nearest neighbours are listed, so longer bonds may be left out.", "The remaining notes are on the crystal's structure and ground state.", "In a wide-gap oxide of Ti, V, Nb, Ta, Mo or W, the gap in r²SCAN is typically 0 to 15% below the measured edge of absorption, by our tests."], "caution": "Some of these results are doubtful; see the notes after them.", "values": {"host_band_gap_eV": 5.31, "stable_charges": [4, 2, 1, 0, -1], "further_charges_may_be_stable": true, "transition_levels": [{"charges": "+4/+2", "above_valence_band_eV": 0.47, "below_conduction_band_eV": 4.84}, {"charges": "+2/+1", "above_valence_band_eV": 0.98, "below_conduction_band_eV": 4.33}, {"charges": "+1/0", "above_valence_band_eV": 1.12, "below_conduction_band_eV": 4.19}, {"charges": "0/-1", "above_valence_band_eV": 4.99, "below_conduction_band_eV": 0.32}]}, "structure": {"cell": {"a": 5.054, "c": 13.879}, "sites": [["Mg", "6c", 0, 0, 0.1454], ["Ti", "6c", 0, 0, 0.356], ["O", "18f", 0.0177, 0.3717, 0.92]], "relaxed_in": "r²SCAN", "starting_structure": "a measured one from the Crystallography Open Database"}, "ground_state": {"method": "r²SCAN", "program": "our DFT code", "energy_above_hull_meV_per_atom": 0, "magnetic_order": "none"}, "notes_on_the_results": {"notes": ["VASP then ran HSE06 on seven of the defect's structures and on the perfect cell, with the atoms held. Those are the states that were stable in r²SCAN or might become so, and the hybrid hasn't tested any other charge. The valence-band top is the perfect cell's highest level, moved by r²SCAN's step from its k-point to the true top, and the gap of 5.3 eV is HSE06's by our DFT code.", "The study in r²SCAN has these doubts. At a charge of −2, but for the move of the conduction-band bottom to HSE06's, electrons are bound hardly more deeply than in the perfect crystal, if at all, and may lie on the host. So that charge isn't counted. Whether a charge more negative than −1 is stable isn't known, since that turns on an energy that this method can't give. The hybrid ran only on its structures, so a level beside a charge of −2 isn't settled here either.", "As the Fermi level rises through the gap, the defect's charge goes from +4 to +2, then +1, then 0, then −1. (+4/+2) lies 0.47 eV above the valence-band top and 4.84 eV below the conduction-band bottom. It takes more than one electron at once (negative U), and there the charge +3 lies 0.51 eV higher. (+2/+1) lies 0.98 eV above the valence-band top and 4.33 eV below the conduction-band bottom. (+1/0) lies 1.12 eV above the valence-band top and 4.19 eV below the conduction-band bottom. (0/−1) lies 4.99 eV above the valence-band top and 0.32 eV below the conduction-band bottom.", "Counting from the valence-band top, the study from r²SCAN's energies, in the same gap, has (+4/+2) at 0.34 eV; (+2/+1) at 1.57 eV; (+1/0) at 1.65 eV; (0/−1) at 4.56 eV; (−1/−2) at 5.25 eV. Not all of that study's levels are settled.", "At a charge of 0, with two unpaired electrons and 87% of the atoms' spin on one Ni, it has 6 O at 2.05 to 2.10 Å, where Mg had 6 O at 2.05 to 2.15 Å. At a charge of −1, with one unpaired electron and 60% of the atoms' spin on one Ni, it has 6 O at 2.05 to 2.18 Å, where Mg had 6 O at 2.05 to 2.15 Å. At a charge of +1, with one unpaired electron and 75% of the atoms' spin on one Ni, it has 6 O at 1.93 to 2.10 Å, where Mg had 6 O at 2.05 to 2.15 Å. At a charge of +2, it has 6 O at 1.91 to 1.94 Å, where Mg had 6 O at 2.05 to 2.15 Å. At a charge of +4, it has 6 O at 1.87 to 1.96 Å, where Mg had 6 O at 2.05 to 2.15 Å, and lies 0.3 Å off the site.", "At a charge of +4, HSE06 leaves a force of 1.1 eV/Å, net of any in the perfect cell, on an atom, so that state might gain up to some tenths of an eV by relaxing.", "The charge +1 is stable by only 0.07 eV, which is within this method's error, so it may not be stable at all. In the study in r²SCAN, the last hole at a charge of +4 is bound hardly more deeply, if at all, than one that traps itself in the perfect crystal, which gains 0.70 eV with its self-interaction avoided. So it may belong or pass to the host, and that charge may not be stable. In the study in r²SCAN, the last electron at a charge of −1 is bound hardly more deeply, if at all, than one that traps itself in the perfect crystal, which gains 0.71 eV with its self-interaction avoided. So it may belong or pass to the host, and that charge may not be stable. In such a compound of Ti, HSE06's gap may be too wide as well as too narrow, and the levels' depths err with it."]}, "run_times": {"this_property": ["Our DFT code, r²SCAN single point (10 atoms, 98 k-points): 4 s on 4 vCPUs (AMD EPYC).", "Our DFT code, HSE06 single point with band energies (10 atoms, 4×4×4 k-mesh, bands at 4 k-points): 26 s on 16 vCPUs (AMD EPYC).", "Our DFT code, r²SCAN single point with band energies (10 atoms, 6×6×6 k-mesh, bands at 4 k-points): 7 s on 4 vCPUs (AMD EPYC).", "Our DFT code, r²SCAN DFPT Γ-point phonons, permittivity and Born charges with their ground state (10 atoms, 98 k-points, 98-point k-mesh for the density and further k-points of its own for the field's response): 7 s on 16 vCPUs (AMD EPYC).", "pydefect, finite-size charge corrections, 43 runs: 1 to 3 s each on 4 vCPUs, summing to 94 s.", "Its runs, timed or not, include those on the perfect crystal, and the semilocal search for the defect's structures."]}}